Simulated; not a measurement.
{"formula": "CuAl", "space_group": "P4/nmm", "property": "electric field gradients and quadrupole couplings", "method": {"name": "r²SCAN", "program": "dft", "known_error": "In our tests on 74 crystals, 83 quadrupole couplings of various elements lay typically 10% from the measured ones, and within 25% four times in five, though small ones can be far off."}, "notes": ["The gradients are for atoms at rest. Vzz is the tensor's principal value of largest size. A coupling is the size of eQVzz/h, for the isotope's tabulated quadrupole moment Q (Stone, IAEA, INDC(NDS)-0833, 2021)."], "caution": "Some of these results are doubtful; see the notes after them.", "structure": {"origin_choice": 2, "cell": {"a": 3.185, "c": 5.229}, "sites": [["Cu", "2c", 0.25, 0.25, 0.1314], ["Al", "2c", 0.25, 0.25, 0.6472]], "relaxed_in": "r²SCAN", "starting_structure": "a calculated one from the Alexandria database"}, "values": {"sites": {"Cu": {"Vzz_1e21_V_per_m2": -1.76, "asymmetry": 0.0, "Vzz_axis": "along c (towards a neighbouring Al)", "isotope": "63Cu", "quadrupole_coupling_size_MHz": 9.35, "highest_NQR_line_MHz": 4.68}, "Al": {"Vzz_1e21_V_per_m2": -1.51, "asymmetry": 0.0, "isotope": "27Al", "quadrupole_coupling_size_MHz": 5.34, "highest_NQR_line_MHz": 1.6}}}, "ground_state": {"method": "r²SCAN", "program": "dft", "energy_above_hull_meV_per_atom": 93, "magnetic_order": "none"}, "notes_on_the_results": {"notes": ["By Löwdin's projections, Cu's d orbitals hold 9.72 electrons, and dxy + dx²−y² − (dxz + dyz)/2 − dz² is +0.02, with z along the axis of Vzz. These counts move charge from anions to cations, so they compare only between sites with like neighbours, and to about 0.03 electron. A positive imbalance makes Vzz more positive, but uneven p orbitals, which aren't counted, often outweigh it.", "At Al, a coarser mesh of k-points may change the gradient by up to a quarter, or by 0.04 × 10²¹ V/m² where it is small.", "The remaining notes are on the crystal's structure and ground state.", "The crystal lies 93 meV per atom above another structure of this formula, a measured one (COD 9017528) in space group C2/m."]}, "run_times": {"this_property": ["r²SCAN single point with electric field gradients (4 atoms, 18,750 k-points): 12 s on 16 vCPUs (AMD EPYC).", "r²SCAN single point with electric field gradients (4 atoms, 7,128 k-points): 15 s on 4 vCPUs (AMD EPYC).", "r²SCAN single point (4 atoms, 3,872 k-points): 12 s on 4 vCPUs (AMD EPYC).", "Together these used 5.0 vCPU-minutes."]}}